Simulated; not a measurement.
{"formula": "ScCoAl", "space_group": "Amm2", "property": "Bader charges", "method": {"name": "r²SCAN, with Bader's analysis of the density", "program": "our DFT code", "known_error": "In our tests on over 100 crystals, our DFT code's and VASP's mean charges of an element differed by 0.01 e in the median, and by about 0.3 e at most, in perchlorates, where our DFT code's match a calculation with all the electrons."}, "notes": ["Sites are numbered by element in the order of the structure's list, and are given only where an element's atoms differ by 0.05 e or more.", "A Bader charge is not an oxidation state: in a salt it's usually smaller, and in an alloy it also counts how the atoms share the space.", "Our own script averages the atoms' charges, and gives any maximum of the density on a bond between two like atoms of a non-metal or metalloid to those atoms.", "Electrons between the atoms, as in an electride, count as an atom's unless the density has a maximum there.", "The remaining notes are on the crystal's structure and ground state.", "r²SCAN puts the magnetic metals Cr, Fe and Co too low in energy beside many of their compounds, so one that has been made can seem unstable, most of all where that element is among its competing phases.", "r²SCAN can give a metal moments that are too large, or that the real one lacks, and can choose the wrong order."], "caution": "The crystal's structure or ground state is in some doubt; see the notes after the results.", "structure": {"cell": {"a": 8.352, "b": 5.112, "c": 8.742}, "sites": [["Sc", "4c", 0.1753, 0, 0], ["Sc", "4c", 0.3069, 0, 0.3353], ["Co", "2a", 0, 0, 0.4992], ["Co", "2b", 0.5, 0, 0.8341], ["Co", "4d", 0, 0.2362, 0.2583], ["Al", "4c", 0.2425, 0, 0.6773], ["Al", "4e", 0.5, 0.2456, 0.0785]], "relaxed_in": "r²SCAN", "starting_structure": "a calculated one from the Materials Project"}, "values": {"mean_charges_e": {"Sc": 1.45, "Co": -1.47, "Al": 0.02}, "charges_of_unlike_sites_e": {"Co1": -1.07, "Co2": -2.43, "Co3": -1.19, "Al1": 0.2, "Al2": -0.16}, "mean_basin_volumes_Å3": {"Sc": 11.5, "Co": 19.6, "Al": 15.6}}, "ground_state": {"method": "r²SCAN", "program": "our DFT code", "energy_above_hull_meV_per_atom": 37, "magnetic_order": "antiferromagnetic", "kind_of_order_is_decided_in_this_method": false}, "notes_on_the_results": {"notes": ["The remaining notes are on the crystal's structure and ground state.", "The magnetic order is undecided, since the lowest states are too close to rank with confidence.", "In its magnetic order, a distortion strains the crystal by up to 0.4% and shifts atoms by up to 0.02 Å, which is averaged out in the structure that is given."]}, "run_times": {"this_property": ["Our DFT code, r²SCAN single point with Bader charges (24 atoms, 256 k-points, spin-polarised): 4.2 min on 16 vCPUs (AMD EPYC)."]}}